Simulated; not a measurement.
{"formula": "CaIn2Ga", "space_group": "I4/mmm", "property": "plasma frequency and Fermi velocity", "method": {"name": "r²SCAN", "program": "The DFT code and BoltzTraP2 26.3.1", "known_error": "In our tests on 28 metals, its plasma frequencies missed the measured ones by 13% in the median and were mostly too high, most of all in the magnets Fe and FeSn, at 1.7 and 2.6 times the measured."}, "notes": ["BoltzTraP2 interpolated the bands from 5061 irreducible k-points. The sums over the Fermi surface are at 300 K, without spin–orbit coupling. The plasma frequency is Drude's, unscreened. All electrons are taken to have one mean free path λ, which isn't calculated. Correlations that make electrons heavier are left out."], "values": {"plasma_frequency_eV": 6.24, "rms_fermi_velocity_1e5_m_per_s": 9.01, "resistivity_times_mean_free_path_1e-16_ohm_m2": 12.3, "lowest_plasma_frequency_eV": 5.27, "highest_plasma_frequency_eV": 6.67, "resistivity_times_mean_free_path_along_best_axis_1e-16_ohm_m2": 11.3, "resistivity_times_mean_free_path_along_worst_axis_1e-16_ohm_m2": 14.8}, "structure": {"cell": {"a": 4.75, "c": 17.118}, "sites": [["Ca", "4e", 0, 0, 0.1325], ["In", "4c", 0, 0.5, 0], ["In", "4e", 0, 0, 0.355], ["Ga", "4d", 0, 0.5, 0.25]], "relaxed_in": "r²SCAN", "starting_structure": "a calculated one from the Alexandria database"}, "ground_state": {"method": "r²SCAN", "program": "dft", "energy_above_hull_meV_per_atom": 117, "magnetic_order": "none"}, "notes_on_the_results": {"notes": ["The plasma frequency is 6.67 eV in the ab plane and 5.27 along c, with a root mean square of 6.24. On their own k-mesh, these sums have 0.44 states per eV and atom at the Fermi level.", "The resistivity times λ is 11.3 × 10⁻¹⁶ Ω m² in the ab plane and 14.8 along c, with a harmonic mean of 12.3."]}, "run_times": {"this_property": ["r²SCAN single point with band energies, 2 runs (8 atoms, 243 k-points): 15 s (bands at 46 k-points) and 24 s (bands at 108 k-points) on 4 vCPUs (Intel Xeon).", "r²SCAN single point with band energies, 10 runs (8 atoms, 243 k-points): from 6 s (bands at 264 k-points) to 66 s (bands at 2,531 k-points) on 16 vCPUs, summing to 3.5 min.", "BoltzTraP2, band interpolation and Boltzmann transport, 5 runs (8 atoms): from 7 s (4 bands, 46 irreducible k-points) to 30 s (5 bands, 1,826 irreducible k-points) on 4 vCPUs (AMD EPYC), summing to 75 s.", "BoltzTraP2, band interpolation and Boltzmann transport (8 atoms, 5 bands, 5,061 irreducible k-points): 2.0 min on 32 vCPUs (AMD EPYC).", "Together these used 2.2 vCPU-hours."]}}